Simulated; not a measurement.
{"formula": "Li2MnO2F", "space_group": "P-1", "property": "band gap", "method": {"name": "HSE06, without phonons or spin–orbit coupling", "program": "dft", "known_error": "In our tests on 44 magnetic insulators of 3d metals, HSE06 missed the measured gap, mostly an edge of absorption, by 0.7 eV on average, and was usually too wide."}, "notes": ["Whether the gap is direct is judged in the zone of the magnetic cell, which is twice as large as the crystal's primitive cell and folds its bands.", "Excitations within a partly filled d shell can absorb light far below this gap.", "The remaining notes are on the crystal's structure and ground state.", "The crystal's structure is within 0.1 Å of space group C2/m.", "r²SCAN+U can choose the wrong magnetic order, or give one to a crystal that really has none."], "values": {"band_gap_eV": 3.46, "gap_type": "direct", "least_direct_gap_eV": 3.46, "sizes_of_the_largest_moments_within_atomic_spheres_μB": {"Mn": 3.29}}, "structure": {"cell": {"a": 2.817, "b": 3.003, "c": 14.272, "alpha": 85.93, "beta": 89.85, "gamma": 62.27}, "sites": [["Li", "1a", 0, 0, 0], ["Li", "1b", 0, 0, 0.5], ["Li", "2i", 0.3401, 0.3167, 0.1595], ["Mn", "2i", 0.3274, 0.3454, 0.6701], ["O", "2i", 0.0292, 0.9413, 0.2506], ["O", "2i", 0.3163, 0.3674, 0.4091], ["F", "2i", 0.3267, 0.3477, 0.9203]], "relaxed_in": "r²SCAN+U (U = 1.7 eV on Mn)", "starting_structure": "a calculated one from the Materials Project"}, "ground_state": {"method": "r²SCAN+U", "program": "dft", "energy_above_hull_meV_per_atom": 20, "band_gap_eV": 1.93, "magnetic_order": "antiferromagnetic"}, "run_times": {"this_property": ["HSE06 single point with band energies (24 atoms, 30 k-points, bands at 7 k-points, spin-polarised): 50 s on 16 vCPUs (Intel Xeon)."]}}